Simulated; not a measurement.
{"title": "Dissociative adsorption, on bare β-Si₃N₄(0001): AlMe₃ monomer dissociates at its bond to Me", "sort": "dissociative adsorption", "process": "Steps of this sort occur in chemical vapour and atomic layer deposition. These molecules and this surface are one of many combinations that were calculated for comparison, and need not be a working process.", "equation": "AlMe₃ → AlMe₂* + Me*", "notation": "A star marks what is bound to the surface. Me is methyl. AlMe₃ arrives as a monomer. Such compounds can form dimers or chains, and the energies leave out what it takes to part those.", "surface": "bare β-Si₃N₄(0001)", "molecules": ["AlMe₃, trimethylaluminium (TMA)"], "series": [{"series": "on several surfaces: AlMe₃ monomer dissociates at its bond to Me", "what_changes": "the surface", "here": "bare β-Si₃N₄(0001)"}, {"series": "on bare β-Si₃N₄(0001): MMe₃ dissociates at its bond to Me", "what_changes": "the central atom M", "here": "Al (monomer)"}, {"series": "on bare β-Si₃N₄(0001): AlL₃ dissociates at its bond to L", "what_changes": "the ligand L", "here": "Me (monomer)"}, {"series": "on bare β-Si₃N₄(0001): a precursor of Al dissociates at its bond to Me", "what_changes": "the rest of the precursor", "here": "AlMe₃ monomer"}, {"series": "on bare β-Si₃N₄(0001): AlMe₃ monomer loses one Me after another, the first as it arrives from the gas", "what_changes": "the number of ligands already lost", "here": 0}], "method": {"slab": "The slab was cut from the bulk crystal, with five atomic planes. Its lowest layers are held at the bulk's places, and their cut bonds are capped with H. Its top was annealed with the learned potential PET-MAD-S 1.6, and r²SCAN+rVV10 then chose among several forms. The cell has r²SCAN+rVV10's own lattice constants. This is the cleaved face, whose threefold Si and twofold N atoms have states in the gap. The crystal's own narrow channels run straight through the slab, to its held back. For this record DFT relaxed all but the 60 held atoms of the slab's 123 (Si₄₅N₆₀H₁₈), in a periodic cell of 13.16 by 13.16 Å at 120° (1.50 nm²) that is 25 Å high. Any DFT that went into making the slab beforehand, as for its lattice constants, was done in our DFT code, another plane-wave PAW code.", "dft": "Plane-wave PAW DFT in VASP 6.6.1, with a cutoff of 500 eV, the Γ point alone, Gaussian smearing of 0.01 eV and a dipole correction. Each gas is one molecule in a box, at the same cutoff. The PAW datasets are VASP's Al, C_GW_new, H_GW, N_GW_new and Si, whose projectors are applied in real space on slabs. Structures were converged on r²SCAN+rVV10's own forces, to 0.03 eV/Å unless a doubt says otherwise, by our optimiser, in which a learned potential only chooses the next point. Each energy is then a single point from a fresh start, with its total moment held at a whole number. Where a closed shell on a slab had orbitals that polarise easily, or a narrow gap, a start with opposed moments was tried too, and a triplet if that won, if the gap was narrow or, in r²SCAN+rVV10, if one atom had filled and empty levels close together. A molecule with a small gap was tried at other total moments. Other methods began from r²SCAN+rVV10's moments, and on a slab kept an open shell's total. The lowest state is given, and that search can miss a lower one. The values in HSE06-D3(BJ), rev-vdW-DF2 and RPBE are such single points on r²SCAN+rVV10's structures, and not those methods' own minima or saddles. RPBE has no dispersion term, so can put a state that dispersion binds, as it does a large adsorbed molecule, far too high. Short launches in RPBE start each run, seed its spins, and print the charges of r²SCAN+rVV10's orbitals, which they then hold still. Their energies and forces, of which VASP can warn, aren't used.", "search": "Paths were searched with the potential PET-MAD (PET-MAD-S 1.6, learned from r²SCAN without spin), with D3(BJ) added. From 12 choices of reacting atoms it relaxed 210 poses with the bonds half made, tried to climb from 32 of them to saddles, and drove the bonds from 20 other starts, and found 22 paths, repeats included. The choices were of these sorts: with the molecule's Al brought to an N atom bonded to two Si, and its C to a Si atom bonded to three N, across the bond between those; with the molecule's Al brought to an N atom bonded to two Si, and its C to a Si atom bonded to three N; with the molecule's Al brought to an N atom bonded to three Si, and its C to a Si atom bonded to three N, across the bond between those; with the molecule's Al brought to an N atom bonded to three Si, and its C to a Si atom bonded to three N. A second learned potential made 146 further searches for saddles and relaxed 200 poses of the adsorbed gas. One of the lowest paths was then tried in DFT. A lower path, or another reaction altogether, may exist. Any barrier between the gas and the path's start wasn't searched for in DFT.", "zero_point_terms": "They are harmonic, from the vibrations of 18 atoms at and around the reacting bonds, with all the others held. Each is for r²SCAN+rVV10's own states, and needn't suit a method whose value is between others. DFT's are from central differences of 0.03 Å, which soften the turning of an X–H, so that a free H₂'s or HF's reads up to about 200i cm⁻¹. "}, "known_errors": ["This sort of step missed our check against measurements. Against 2 measured activation energies of water's and methanol's sticking on Si(001), with zero-point terms added, r²SCAN+rVV10 was off by 0.45 eV on average (123% of their mean size), and too low in each. On the same structures the error was 0.27 eV (74%) in HSE06-D3(BJ), 0.33 eV (92%) in rev-vdW-DF2, 0.15 eV (40%) in RPBE. An apparent activation energy of sticking is only a rough measure of the saddle's energy from the gas. No precursor was checked. These checks, and any counts of repeated searches, are from calculations in our DFT code, another code. On our DFT code's structures for 81 cases, VASP's barriers and energies differed from that code's by a mean 0.016 eV in r²SCAN+rVV10 (1.4% of their mean size), by 0.009 eV or less in HSE06-D3(BJ) and RPBE (under 1%), and by 0.031 eV in rev-vdW-DF2 (3%). In the 38 quickest of 64 cases that were repeated whole, r²SCAN+rVV10's values differed by a median 0.013 eV (1%). But three of those searches ended with another path or site, and had values up to fourfold, or 1.5 eV, apart.", "In 97 random steps of this kind, searched with one potential, a second search with twice the tries found a path more than 0.1 eV lower, or one with no barrier, in 16, where barriers averaged 0.9 eV. Three slower ones hadn't ended, and neither search can find a mechanism that wasn't among its routes.", "In our DFT code, a finer k-mesh moved barriers and reaction energies by under 0.01 eV on average (under 1%), and by 0.17 eV at most.", "Energies are electronic ones, extrapolated to no smearing, with no zero-point, thermal or entropy terms and no spin–orbit coupling. They hold for this slab and coverage, and the slab's size wasn't varied for this case."], "doubts": ["Some of these results are doubtful; see the notes after them."], "reacting_bonds": {"site_and_mechanism": "with the molecule's Al brought to an N atom bonded to two Si, and its C to a Si atom bonded to three N, across the bond between those", "bonds_to_form": ["Al124–N101", "C129–Si89"], "bonds_to_break": ["Al124–C129"], "bonds_free_to_break_or_stay": ["N101–Si89"]}, "outcome": "No barrier was found along this path. DFT followed it downhill to the reacted state. It starts 0.42 eV below the reactants apart, with the gas's nearest atom 2.7 Å from one of the surface's. The gas can also stay whole, as the adsorbed complex, and the barrier from that is unknown.", "values": [{"quantity": "barrier from the path's start to its end", "definition": "No saddle was found, in r²SCAN+rVV10. The other methods didn't test that.", "eV": {"r²SCAN+rVV10": 0.0}}, {"quantity": "adsorption energy", "definition": "The energy of the adsorbed complex less that of the reactants apart. It's negative where the gas binds, before it reacts. Only places near the reacting sites were searched.", "eV": {"r²SCAN+rVV10": -3.05, "HSE06-D3(BJ)": -3.19, "rev-vdW-DF2": -2.71, "RPBE": -1.4}, "agreement": "The slab's 3 methods with dispersion agree on the sign, and span 0.48 eV, or 16% of r²SCAN+rVV10's value. RPBE, without dispersion, has the same sign as r²SCAN+rVV10.", "zero_point_term_to_add_eV": {"r²SCAN+rVV10": 0.09}}, {"quantity": "reaction energy, with further reactions", "definition": "The energy of the path's end less that of the reactants apart. It's negative where the step releases energy. The product is the minimum in which this path ends, and may not be the lowest. It isn't that of the equation as written, since other bonds have changed too (in the path's end, Si65–Al124, N74–Al124, Si93–C133 and N98–Al124 formed, and Al124–C133 parted).", "eV": {"r²SCAN+rVV10": -6.11, "HSE06-D3(BJ)": -6.32, "rev-vdW-DF2": -5.79, "RPBE": -4.31}, "agreement": "The slab's 3 methods with dispersion agree on the sign, and span 0.53 eV, or 9% of r²SCAN+rVV10's value. RPBE, without dispersion, has the same sign as r²SCAN+rVV10.", "zero_point_term_to_add_eV": {"r²SCAN+rVV10": 0.19}}], "notes": ["HSE06-D3(BJ)'s exact exchange is on VASP's coarser grid (PRECFOCK = Fast). "], "states": {"about": "All of these are r²SCAN+rVV10's, unless a key names another method. An atom's number is its place in the cell, and a bonded neighbour is any atom within about 1.3 times the sum of the covalent radii, which at a saddle can be a mere contact. Energies count from the surface before the step, with any arriving gas far away. A slab's gap and edges are those of the whole thin slab at its k-points, surface states and underside included, so they aren't the material's own. Where a molecule has no bound empty level, its LUMO is a state of its box. The dipole is the whole cell's, and is positive where its positive end is on top. Bader's charges are from VASP's smooth valence density, in basins that critic2 found, and in tests lay up to 0.23 e from those of our DFT code (about 6% of Si's, and 10% of H's). ", "in_order": [{"state": "the surface before the step", "is": "a minimum", "lengths_Å": {"N101–Si89": 1.6}, "bonded_neighbours_Å": {"Si89": "N101 1.60, N83 1.70, N95 1.74", "N101": "Si89 1.60, Si65 1.68"}, "bader_charges_e": {"Si89": 2.91, "N101": -2.15}, "gap_eV": {"r²SCAN+rVV10": 2.87, "HSE06-D3(BJ)": 3.77}, "band_edges_from_the_vacuum_eV": {"r²SCAN+rVV10": {"highest_filled": -6.21, "lowest_empty": -3.34}, "HSE06-D3(BJ)": {"highest_filled": -6.76, "lowest_empty": -2.99}}, "dipole_e_Å": -1.16}, {"state": "the arriving gas", "is": "a molecule of AlC₃H₉", "lengths_Å": {"Al124–C129": 1.95}, "bonded_neighbours_Å": {"Al124": "C129 1.95, C125 1.95, C133 1.95", "C129": "H130 1.09, H131 1.10, H132 1.10, Al124 1.95"}, "bader_charges_e": {"Al124": 2.25, "C129": -0.66}, "homo_lumo_gap_eV": {"r²SCAN+rVV10": 5.73, "HSE06-D3(BJ)": 6.39}}, {"state": "the adsorbed complex", "is": "a minimum off the path, the lowest that was found with the gas whole, which may lie at another site", "energy_eV": -3.05, "lengths_Å": {"Al124–C129": 2.14, "Al124–N95": 1.87, "C125–Si89": 1.93}, "bonded_neighbours_Å": {"Si89": "N101 1.62, N83 1.71, N95 1.93, C125 1.93, Al124 2.55", "N95": "Si92 1.72, Si86 1.85, Si89 1.93, Al124 1.87", "Al124": "N95 1.87, C133 1.92, C129 2.14, C125 2.18, Si89 2.55", "C125": "H127 1.10, H126 1.10, H128 1.13, Si89 1.93, Al124 2.18", "C129": "H132 1.09, H130 1.12, H131 1.13, Si86 1.95, Al124 2.14"}, "bader_charges_e": {"Si89": 2.98, "N95": -2.39, "Al124": 2.34, "C125": -1.11, "C129": -1.11, "sum over the atoms from the gas": 0.14}, "gap_eV": {"r²SCAN+rVV10": 2.6, "HSE06-D3(BJ)": 3.5}, "dipole_e_Å": -0.24, "other_bonds_since_the_reactants": "Si86–C129, Si89–C125 and N95–Al124 formed"}, {"state": "the path's start", "is": "no minimum, but the point from which DFT's free relaxation began, as the potential's search placed it", "energy_eV": -0.42, "lengths_Å": {"Al124–N101": 3.63, "C129–Si89": 3.58, "Al124–C129": 1.96, "N101–Si89": 1.6}}, {"state": "the path's end", "is": "a minimum", "energy_eV": -6.11, "lengths_Å": {"Al124–N101": 1.97, "C129–Si89": 1.84, "Al124–C129": 4.42, "N101–Si89": 1.72}, "bonded_neighbours_Å": {"Si89": "N101 1.72, N83 1.80, N95 1.83, C129 1.84", "N101": "Si65 1.69, Si89 1.72, Al124 1.97", "Al124": "C125 1.94, N101 1.97, N74 2.05, N98 2.16, Si65 2.54", "C129": "H132 1.09, H131 1.09, H130 1.10, Si89 1.84"}, "bader_charges_e": {"Si89": 2.99, "N101": -2.3, "Al124": 2.35, "C129": -0.78, "sum over the atoms from the gas": 0.3}, "gap_eV": {"r²SCAN+rVV10": 2.46, "HSE06-D3(BJ)": 3.34}, "dipole_e_Å": -0.9, "other_bonds_since_the_reactants": "N74–Al124, Si93–C133 and N98–Al124 formed, and Al124–C133 parted"}]}, "structures": {"about": "Positions in Å of the reacting groups and the atoms that hold them, with the vacuum along +z. The slab is periodic in its plane, so two bonded atoms may be printed a cell apart. The minima and saddles are r²SCAN+rVV10's.", "the path's start": "Si65 5.09 9.18 11.65; N74 4.39 7.60 11.60; N83 4.33 12.42 11.56; Si89 3.88 11.39 12.82; Si93 7.96 9.07 12.80; N95 2.19 11.40 13.27; N98 6.33 6.18 13.04; N101 4.65 10.00 13.06; Al124 4.87 10.82 16.59; C125 3.37 9.62 16.96; H126 3.34 9.35 18.03; H127 3.47 8.67 16.42; H128 2.40 10.05 16.71; C129 4.51 12.68 16.10; H130 3.47 12.90 15.81; H131 5.18 13.14 15.36; H132 4.67 13.26 17.03; C133 6.70 10.33 17.08; H134 6.92 10.74 18.07; H135 6.87 9.25 17.16; H136 7.45 10.74 16.41", "the path's end": "Si65 5.11 9.24 11.52; N74 4.37 7.59 11.71; N83 4.43 12.30 11.65; Si89 4.04 11.40 13.16; Si93 7.78 9.22 13.10; N95 2.22 11.33 13.24; N98 6.25 6.44 13.04; N101 4.57 9.77 13.03; Al124 4.82 7.93 13.68; C125 4.05 7.40 15.38; H126 4.62 7.77 16.24; H127 3.99 6.31 15.46; H128 3.03 7.78 15.46; C129 4.53 12.22 14.73; H130 4.08 11.63 15.54; H131 4.15 13.24 14.78; H132 5.61 12.25 14.87; C133 6.96 9.15 14.78; H134 6.26 9.95 15.00; H135 6.57 8.20 15.16; H136 7.86 9.31 15.39"}, "notes_on_the_results": {"doubts": ["By the path's end, Si65–Al124, N74–Al124, Si93–C133 and N98–Al124 formed, and Al124–C133 parted too. The equation doesn't show that, and the energies include it."]}, "run_times": ["search for the step's paths with the learned potential PET-MAD and D3(BJ) (136 atoms): 3,334 s on 16 vCPUs (AMD EPYC).", "first guesses at the step's saddles with the learned potential PET-MAD and D3(BJ) (136 atoms): 677 s on 16 vCPUs (AMD EPYC).", "searches for saddles and their ends with a learned potential, and not DFT, 3 runs (136 atoms): 31 to 108 s each on one shared H100.", "turning groups about their bonds, with no energies: 4 s on 4 vCPUs (AMD EPYC).", "relaxations with a learned potential, and not DFT, 2 runs (136 atoms): 69 to 86 s each on one shared H100.", "checks of the proposed structures with the learned potential PET-MAD and D3(BJ), 2 runs (136 atoms): 30 to 467 s each on 8 vCPUs (AMD EPYC).", "r²SCAN+rVV10 relaxation in VASP, with the learned potential PET-MAD choosing the steps, 7 runs (123 to 136 atoms): 256 to 656 s each on 32 vCPUs (AMD EPYC, Intel Xeon).", "r²SCAN+rVV10 single point in VASP, after a rough start in RPBE, 9 runs (123 to 136 atoms): 222 to 453 s each on 32 vCPUs (AMD EPYC, Intel Xeon).", "r²SCAN+rVV10 relaxation of a molecule in VASP, with the learned potential PET-MAD choosing the steps (13 atoms): 1,055 s on 8 vCPUs (AMD EPYC).", "r²SCAN+rVV10 single point of a molecule in VASP, after a rough start in RPBE (13 atoms): 161 s on 8 vCPUs (AMD EPYC).", "r²SCAN+rVV10 search for saddles and their ends in VASP, with the learned potential PET-MAD choosing the steps (136 atoms): 1,839 s on 32 vCPUs (AMD EPYC).", "search for the lowest product with the learned potential PET-MAD and D3(BJ) (136 atoms): 494 s on 16 vCPUs (AMD EPYC).", "rev-vdW-DF2 single point of a molecule in VASP, after a rough start in RPBE (13 atoms): 67 s on 8 vCPUs (AMD EPYC).", "RPBE single point of a molecule in VASP, after a rough start in RPBE (13 atoms): 40 s on 8 vCPUs (AMD EPYC).", "HSE06-D3(BJ) single point of a molecule in VASP, after a rough start in RPBE (13 atoms): 89 s on 8 vCPUs (AMD EPYC).", "rev-vdW-DF2 single point in VASP, after a rough start in RPBE, 3 runs (123 to 136 atoms): 155 to 220 s each on 16 vCPUs (AMD EPYC, Intel Xeon).", "RPBE single point in VASP, after a rough start in RPBE, 3 runs (123 to 136 atoms): 122 to 154 s each on 16 vCPUs (AMD EPYC, Intel Xeon).", "HSE06-D3(BJ) single point in VASP, after a rough start in RPBE, 3 runs (123 to 136 atoms): 502 to 718 s each on 32 vCPUs (AMD EPYC).", "r²SCAN+rVV10 force constants by finite differences in VASP, 3 runs (123 to 136 atoms): 3,670 to 10,880 s each on 32 vCPUs (AMD EPYC, Intel Xeon).", "r²SCAN+rVV10 force constants by finite differences in VASP (13 atoms): 3,906 s on 8 vCPUs (AMD EPYC)."]}